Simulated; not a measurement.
{"formula": "RbRu(NH3)6(ClO4)2Cl2", "space_group": "R-3", "property": "Mössbauer parameters", "of": {"nucleus": "99Ru"}, "method": {"name": "r²SCAN+rVV10", "program": "dft", "known_error": "In our tests its isomer shifts missed 11 measured ones by 0.06 mm/s on average, of a range of 1.9."}, "notes": ["The parameters are for atoms at rest. Velocities are for the γ ray of 89.4 keV. The coupling is eQVzz, for the excited level's tabulated quadrupole moment Q of +231 mb (Stone, IAEA, INDC(NDS)-0833, 2021).", "The hyperfine field rests on the calculated magnetic order, leaves out its orbital and dipolar parts, which can be as large, and isn't given as a value. In our tests on two oxides, with parallel spins, it was 0.9 and 2.9 times the measured one.", "The isomer shift is against Ru metal, from the density at the nucleus by a straight line that is fitted to the measured shifts of 11 sites. Four of those are complex ions, which we calculated in salts of our own choice. We haven't compared this nucleus's calculated couplings with measured ones.", "The gradients are those of the magnetic state, whose order, uneven filling of the orbitals or slight distortion can give a site a gradient or an asymmetry that the structure's symmetry forbids.", "The gradient at Ru depends on how its open d shell is filled, which spin–orbit coupling, left out here, can change. In our tests on four salts of Fe with nearly degenerate d orbitals, the splittings were mostly 1.6 to 3 times too large.", "The remaining notes are on the crystal's structure and ground state.", "Without a U, the gap in r²SCAN+rVV10 of a compound with moments on an open d shell can be several times too narrow.", "r²SCAN+rVV10 can choose the wrong magnetic order, or give one to a crystal that really has none."], "caution": "The crystal's structure or ground state is in some doubt; see the notes after the results.", "values": {"sites": {"Ru": {"isomer_shift_mm_per_s": -0.39, "quadrupole_coupling_mm_per_s": 1.78, "Vzz_1e21_V_per_m2": 22.9, "asymmetry": 0, "Vzz_axis": "along c", "contact_hyperfine_field_T": null}}}, "structure": {"cell": {"a": 7.05, "c": 27.145}, "sites": [["Rb", "3a", 0, 0, 0], ["Ru", "3b", 0, 0, 0.5], ["O", "6c", 0, 0, 0.3681], ["O", "18f", 0.0853, 0.2216, 0.7034], ["N", "18f", 0.0479, 0.5499, 0.1234], ["H", "18f", -0.0065, 0.683, 0.4447], ["H", "18f", 0.0431, 0.4632, 0.0929], ["H", "18f", 0.0855, 0.5502, 0.8554], ["Cl", "6c", 0, 0, 0.1226], ["Cl", "6c", 0, 0, 0.3148]], "relaxed_in": "r²SCAN+rVV10", "starting_structure": "a measured one from the Crystallography Open Database"}, "ground_state": {"method": "r²SCAN+rVV10", "program": "dft", "energy_above_hull_meV_per_atom": 399, "magnetic_order": "ferromagnetic", "kind_of_order_is_decided_in_this_method": false}, "notes_on_the_results": {"notes": ["At Ru the calculation gives a contact hyperfine field of −20.9 T, counted as positive along the crystal's net spin moment.", "By Löwdin's projections, Ru's d orbitals hold 6.58 electrons, and dxy + dx²−y² − (dxz + dyz)/2 − dz² is +0.72, with z along the axis of Vzz. These counts move charge from anions to cations, so they compare only between sites with like neighbours, and to about 0.03 electron. A positive imbalance makes Vzz more positive, but uneven p orbitals, which aren't counted, often outweigh it.", "The remaining notes are on the crystal's structure and ground state.", "The magnetic order is undecided, since the lowest states are too close to rank with confidence.", "The ground state leaves out spin–orbit coupling, which is strong on Ru, and can change or remove the moments, and with them the order and any gap."]}, "run_times": {"this_property": ["r²SCAN+rVV10 single point with electric field gradients (38 atoms, 128 k-points, spin-polarised): 38 s on 16 vCPUs (AMD EPYC).", "r²SCAN+rVV10 single point (38 atoms, 128 k-points, spin-polarised): 52 s on 16 vCPUs (AMD EPYC).", "Together these used 24 vCPU-minutes."]}}